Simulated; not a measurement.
{"formula": "Y5Si3", "space_group": "P6_3/mcm", "property": "relaxed structure and ground state", "method": {"name": "r²SCAN+D3", "program": "dft", "in_general": "The crystal is relaxed with density functional theory in a plane-wave PAW code, using r²SCAN+D3, with spin. That is r²SCAN, a meta-GGA functional, with the D3(BJ) correction for dispersion forces. DFT starts from a learned potential's guess (PET-MAD or PET-OMat) where that lies near the starting structure, and from the starting structure too where the guess goes far. A few collinear magnetic orders are tried wherever a moment survives, and the relaxation keeps the starting symmetry unless such an order lowers it. All this is at 0 K, for perfectly ordered crystals, without zero-point energy, spin–orbit coupling or a Hubbard U. D3 adds an attraction between pairs of atoms, whose strength goes by their elements and their numbers of neighbours. It is used with Becke–Johnson damping and without its three-body term. D4 has one, but its pair terms differ too, since they depend on charges and have other fitted numbers. In the binding between layers, chains or molecules, that difference outweighed the triples in about half of 38 crystals that we compared. For some elements the pairs' strength can change abruptly with the number of neighbours, which put steps of up to 75 meV per atom in the energies of their measured crystals as we scaled the cells. Such steps turned up with Cr, Mn, Fe, Co, Ni, Ge, Mo, Tc, Ru, Pd, In, Sn, W, Re, Tl and Pb, though seldom with some of them."}, "structure": {"cell": {"a": 8.419, "c": 6.354}, "sites": [["Y", "4d", "1/3", "2/3", 0], ["Y", "6g", 0.2432, 0, 0.25], ["Si", "6g", 0.6061, 0, 0.25]], "relaxed_in": "r²SCAN+D3", "starting_structure": "a calculated one from the Materials Project", "before_relaxation": {"space_group": "P6_3/mcm", "cell": {"a": 8.453, "c": 6.401}, "sites": [["Y", "4d", "1/3", "2/3", 0], ["Y", "6g", 0.2434, 0, 0.25], ["Si", "6g", 0.6061, 0, 0.25]]}}, "values": {"volume_Å3_per_atom": 24.38, "density_g_per_cm3": 4.5, "formation_energy_eV_per_atom": -0.807, "band_gap_eV": 0.0, "magnetic_order": "none"}, "notes_on_the_results": {"notes": ["Relaxed Y₅Si₃: space group P6_3/mcm, 16 atoms in the primitive cell, 24.38 Å³ per atom, 4.50 g/cm³", "Neighbours: Y1 has 6 Si at 3.04 Å and 8 Y (2 at 3.18 and 6 at 3.62 Å). Y2 has 5 Si (2 at 2.90, 1 at 3.06 and 2 at 3.42 Å) and 6 Y (2 at 3.55 and 4 at 3.62 Å). Si has 9 Y at 2.90 to 3.42 Å. The shortest Si–Si distance is 3.64 Å.", "Formation energy: −0.807 eV per atom, from hcp Y (space group P6_3/mmc, ferromagnetic in r²SCAN+D3, unlike the real metal; the moments lower it by about 40 meV per atom) and Si (space group Fd-3m).", "Magnetism: no moments. No lower state came from starting with parallel or opposed spins.", "Band gap (r²SCAN+D3): none, so it is a metal. The density of states at the Fermi level, averaged over about 0.1 eV, is 0.50 per eV per atom."]}, "run_times": {"this_calculation": ["r²SCAN+D3 single point, 3 runs (16 atoms): from 9 s (150 k-points, light settings) to 18 s (36 k-points, spin-polarised) on 4 vCPUs (AMD EPYC), summing to 41 s.", "r²SCAN+D3 single point, 8 runs (spin-polarised, light settings): from 7 s (16 atoms, 150 k-points) to 52 s (32 atoms, 75 k-points) on 16 vCPUs (AMD EPYC), summing to 2.2 min.", "r²SCAN+D3 relaxation (16 atoms, 150 k-points, 5 steps): 16 s on 16 vCPUs (AMD EPYC).", "r²SCAN+D3 single point with band energies (16 atoms, 150 k-points, bands at 78 k-points): 7 s on 16 vCPUs (AMD EPYC).", "s-dftd3, D3 dispersion energies at several volumes (16 atoms): 2 s on 4 vCPUs (AMD EPYC).", "Together these used 44 vCPU-minutes."]}}